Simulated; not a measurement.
{"formula": "Sr4AlNbO8", "space_group": "P2_1/c", "property": "point defect", "of": {"defect": "Sr vacancy", "site": ["Sr", "4e", 0.3611, 0.7162, 0.7906]}, "method": {"name": "r²SCAN supercell at one k-point, searched from several starting structures in PBEsol, corrected for its size, and set against HSE06's band edges", "program": "VASP 6.6.1, with our DFT code for the band edges and the permittivity, and pydefect 0.10.1 for the correction", "known_error": "This sort of defect wasn't checked systematically, but donors' levels deeper than 0.1 eV were 0.4 eV from measured ones on average, and anion vacancies' 0.6 eV, and localised holes were up to 0.8 eV too deep; formation energies were 0.5 eV off for Schottky and Frenkel pairs, nearly all in halides, and a like calculation of neutral oxygen vacancies was 0.8 eV off."}, "notes": ["Only the nearest neighbours are listed, so longer bonds may be left out. In such a compound of Nb, HSE06's gap may be too wide as well as too narrow, and the levels' depths err with it. The edges' error also passes into the formation energies of charged states, and of those with a shallow or localised carrier.", "The remaining notes are on the crystal's structure and ground state.", "In a wide-gap oxide of Ti, V, Nb, Ta, Mo or W, the gap in r²SCAN is typically 0 to 15% below the measured edge of absorption, by our tests."], "caution": "Some of these results are doubtful; see the notes after them.", "structure": {"cell": {"a": 7.175, "b": 5.821, "c": 19.715, "beta": 97.55}, "sites": [["Sr", "4e", 0.0019, 0.2499, 0.3651], ["Sr", "4e", 0.2115, 0.2205, 0.5463], ["Sr", "4e", 0.3611, 0.7162, 0.7906], ["Sr", "4e", 0.4738, 0.7516, 0.0966], ["Al", "4e", 0.2321, 0.7163, 0.4428], ["Nb", "4e", 0.1609, 0.2406, 0.7111], ["O", "4e", 0.0026, 0.5108, 0.7442], ["O", "4e", 0.049, 0.7099, 0.8747], ["O", "4e", 0.1604, 0.699, 0.0219], ["O", "4e", 0.2526, 0.0844, 0.9431], ["O", "4e", 0.2885, 0.0333, 0.1617], ["O", "4e", 0.2964, 0.5097, 0.1786], ["O", "4e", 0.3212, 0.2239, 0.2948], ["O", "4e", 0.439, 0.6589, 0.9216]], "relaxed_in": "r²SCAN", "starting_structure": "a calculated one from the Materials Project"}, "values": {"host_band_gap_eV": 4.61, "stable_charges": [2, -1, -2], "further_charges_may_be_stable": true, "transition_levels": [{"charges": "+2/-1", "above_valence_band_eV": 0.76, "below_conduction_band_eV": 3.85}, {"charges": "-1/-2", "above_valence_band_eV": 1.3, "below_conduction_band_eV": 3.31, "kind": "hole localised at the defect"}], "formation_energy_with_fermi_level_at_valence_band_top_eV": {"+2": 2.17, "0": 3.71, "-1": 4.45, "-2": 5.75}, "formation_energy_with_fermi_level_in_mid_gap_eV": 1.14, "growth_for_these_energies": {"favours_the_defect": "most", "chemical_potentials_from_elements_at_0_K_eV": {"Sr": -4.85}, "in_equilibrium_with": ["O₂ gas at 1000 K and 1 bar", "solid SrO from the Materials Project"]}, "opposite_growth": {"chemical_potentials_from_elements_at_0_K_eV": {"Sr": -1.03}, "in_equilibrium_with": ["elemental Nb", "solid SrO from the Materials Project", "solid Sr₂AlNbO₆ from the Materials Project", "solid Sr₁₀Al₆O₁₉ from the Materials Project"], "adds_to_formation_energy_eV": 3.82}, "unpaired_electrons": {"+2": 0, "-1": 1, "-2": 0}, "capture_of_a_carrier": {"charge_before": -1, "captures": "electron", "zero_phonon_line_eV": 3.3, "relaxation_energy_eV": 1.13, "mean_phonon_energy_meV": 59, "huang_rhys_factor": 19.1, "classical_barrier_to_nonradiative_capture_eV": 1.05, "emission_peak_if_radiative_eV": 2.18, "emission_width_at_300_K_eV": 0.67}}, "ground_state": {"method": "r²SCAN", "program": "our DFT code", "energy_above_hull_meV_per_atom": 5, "magnetic_order": "none"}, "notes_on_the_results": {"notes": ["Charges from +2 to −2 were calculated, in a supercell of 112 atoms whose images lie 9.2 Å apart. There, at one mean-value k-point, away from Γ, VASP relaxed 60 defect structures with PBEsol, and then, with r²SCAN, the best at each charge that the defect held. A relaxation stops, often at its first step in the second functional, once it is predicted to gain under 4 meV more in the first or 8 meV in the second, and that gain is counted. One that runs out of steps may have up to 50 meV left. The size correction (after Kumagai and Oba) uses a static permittivity of 16 to 43 by axis. Of three sites it is on the one that is lowest at a charge of −2, by 0.27 and 0.28 eV in PBEsol. Its other charges were started only there, and on another site its levels may differ. Of the four sites that Sr has, only three were calculated.", "Aligned by the mean electrostatic potential, HSE06's valence-band top lies 0.76 eV below r²SCAN's, and its conduction-band bottom 0.30 eV above r²SCAN's, whose gap is 3.54 eV with the supercell's settings. Unless it is said below, a deep level stays put while those edges move, so its depth changes by that edge's shift.", "The level (+2/−1) is where those two charges cross, but the charge +1 may be stable between them, since its electron might trap itself in so polar a crystal, and no distortion that would trap it was calculated. Whatever that state's energy, the charges +2 and 0 cross 0.77 eV above the valence-band top and 3.83 eV below the conduction-band bottom. At the level (−1/−2) the hole is localised on a single O (one with 1 Al and 3 Sr neighbours). Its energy is taken from the orbital that it empties, in the distorted cell with that orbital filled, since r²SCAN would spread it out, and moves with the valence-band top from r²SCAN to HSE06.", "At a charge of −2, its 10 nearest O (at first 2.58 to 3.12 Å away) move by up to 0.6 Å outwards. At a charge of +2, one O atom nearby moves 2.2 Å towards the site, and then has 2 O at 1.49 Å. At a charge of −1 the defect has the localised hole. 80% of its orbital is on one O, with 10% on another O nearby. The first O's bond to Al, of 1.75 Å, lengthens by 0.05 Å, and its 3 bonds to Sr, of 2.46 to 2.76 Å, lengthen by between 0.12 and 0.24 Å.", "At a charge of 0 it or the atoms near it can rearrange, but the best such structure that was found misses being stable by 0.03 eV where it comes nearest: one O atom nearby moves 1.1 Å, and then has 1 O at 1.52 Å, while one other O atom moves 0.7 Å.", "These energies put the crystal 5 meV per atom above its competing phases of other formulas, which is within the functional's error, so it is taken as level with them, which narrows the chemical potentials' range or fixes them.", "At a charge of −1 the defect can capture an electron from the conduction-band bottom, which frees 3.30 eV. The atoms then move, by 3.3 amu^½ Å in mass-weighted distance, and give 1.13 eV to phonons, so the emission peaks at 2.18 eV. Of that relaxation, 0.27 eV is the correction for the cell's size, mostly for the ions' polarisation beyond it. The motion and its forces are only those within the cell. By the forces that set off that motion, the phonons' mean energy is 59 meV, and so the Huang–Rhys factor is 19. That makes the band 0.61 eV wide at half its height in the cold, and 0.67 eV at 300 K. The two states' parabolas cross 1.1 eV up, which is the classical barrier to capture without light. Any error in HSE06's gap passes into these energies. Stiff modes rule the phonons' mean energy, so the Huang–Rhys factor is a lower bound. The electron is taken from its band's edge, though by this method it first traps itself in this crystal, by 0.65 eV, which would lower the zero-phonon line by as much. In our tests in GaN, this method's emission peaks were 0.15 to 0.9 eV too low.", "At a charge of +2, +1 and 0 at least one starting structure didn't settle, or rearranged the whole cell, and is left out. At a charge of 0 or above, the vacancy's holes can bond the anions around it in many ways. So further starting structures brought those anions together, or moved one towards the empty site. The most promising new structures, if any, were also relaxed in r²SCAN, and count where it finds them clearly lower. A still lower one isn't ruled out.", "These further numbers aren't settled. With a calculated band mass of 1.7 free-electron masses, a hydrogen-like model would bind the electron at a charge of +1 by roughly 0.13 eV.", "By this method a hole also traps itself in the perfect crystal, by 0.84 eV, so no more than the rest of its depth binds it to the defect.", "O₂ is taken as no richer than at 1000 K and 1 bar, and all else is at 0 K. With the Fermi level less than 1.73 eV below the conduction-band bottom its energy is below zero, so it would form until it had pushed the Fermi level back."]}, "run_times": {"this_property": ["Our DFT code, r²SCAN single point (56 atoms, 12 k-points): 9 s on 16 vCPUs (AMD EPYC).", "Our DFT code, HSE06 single point with band energies (56 atoms, 8 k-points, bands at 1 k-point): 3.5 min on 32 vCPUs (Intel Xeon).", "Our DFT code, r²SCAN single point with band energies (56 atoms, 24 k-points, bands at 4 k-points): 17 s on 16 vCPUs (AMD EPYC).", "Our DFT code, r²SCAN DFPT Γ-point phonons, permittivity and Born charges with their ground state (56 atoms, 12 k-points, further k-points of its own for the field's response): 4.1 min on 16 vCPUs (AMD EPYC).", "pydefect, finite-size charge corrections, 42 runs: 2 to 9 s each on 4 vCPUs, summing to 2.0 min.", "Its runs, timed or not, include those on the perfect crystal, and any on an element, but not those behind its hull of competing phases."]}}